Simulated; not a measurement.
{"formula": "EuGeSbO6", "space_group": "P312", "property": "electric field gradients and quadrupole couplings", "method": {"name": "r²SCAN", "program": "dft", "known_error": "In our tests on 74 crystals, none a known magnet or with a U, 83 quadrupole couplings lay typically 10% from the measured ones, but small ones can be far off, and in four salts with nearly degenerate d orbitals Fe's Mössbauer splittings were mostly 1.6 to 3 times too large."}, "notes": ["The gradients are for atoms at rest. Vzz is the tensor's principal value of largest size. A coupling is the size of eQVzz/h, for the isotope's tabulated quadrupole moment Q (Stone, IAEA, INDC(NDS)-0833, 2021).", "Spin–orbit coupling is left out, which can move the gradients at and beside Eu and Sb. In our tests it moved some heavy elements' by next to nothing, and Bi's in Bi₂Se₃ by over half.", "The remaining notes are on the crystal's structure and ground state.", "r²SCAN puts Eu's filled 4f levels too high, which narrows the gap of a compound of divalent Eu or closes it, and its volume can be 5% too small. It also binds trivalent Eu too weakly, by about 0.6 eV for each Eu atom beyond its usual error, in our test against measurement.", "Beside the open 4f shell of trivalent Ce, Eu or Yb, the gap in r²SCAN usually opens at the 4f levels, and was 4 to 8 times too narrow in our tests on five oxides.", "r²SCAN can choose the wrong magnetic order, or give one to a crystal that really has none."], "caution": "The crystal's structure or ground state is in some doubt; see the notes after the results.", "structure": {"cell": {"a": 5.097, "c": 5.025}, "sites": [["Eu", "1a", 0, 0, 0], ["Ge", "1d", "1/3", "2/3", 0.5], ["Sb", "1f", "2/3", "1/3", 0.5], ["O", "6l", 0.0118, 0.3737, 0.7137]], "relaxed_in": "r²SCAN", "starting_structure": "a guess, made by putting other elements into another crystal's structure, and relaxing or resizing it with learned potentials"}, "values": {"sites": {"Eu": {"Vzz_1e21_V_per_m2": null}, "Ge": {"Vzz_1e21_V_per_m2": 1.23, "asymmetry": 0.12, "isotope": "73Ge", "quadrupole_coupling_size_MHz": 5.81, "highest_NQR_line_MHz": 0.967}, "Sb": {"Vzz_1e21_V_per_m2": 4.41, "asymmetry": 0.02, "Vzz_axis": "along c", "isotope": "121Sb", "quadrupole_coupling_size_MHz": 57.9, "highest_NQR_line_MHz": 17.4}, "O": {"Vzz_1e21_V_per_m2": -8.6, "asymmetry": 0.62, "isotope": "17O", "quadrupole_coupling_size_MHz": 5.32, "highest_NQR_line_MHz": 1.5}}}, "ground_state": {"method": "r²SCAN", "program": "dft", "energy_above_hull_meV_per_atom": 0, "magnetic_order": "ferromagnetic", "kind_of_order_is_decided_in_this_method": false}, "notes_on_the_results": {"notes": ["In 10²¹ V/m², Vzz comes out as −8.18 (asymmetry 0.61) at Eu. That isn't given as a value, since the f shell isn't half full, and this calculation can't be relied on for which of its orbitals are filled.", "By Löwdin's projections, Sb's p orbital along the axis of Vzz holds 0.58 electrons, and the two across it 0.58 each on average. These counts move charge from anions to cations, so they compare only between sites with like neighbours, and to about 0.03 electron. In our tests an imbalance of under 0.2 electron followed the gradient poorly.", "The gradients are those of the magnetic state, whose order, uneven filling of the orbitals or slight distortion can give a site a gradient or an asymmetry that the structure's symmetry forbids. Where it makes a site's atoms differ, the largest is given. Vzz runs from −8.60 to −7.89 at O. An NQR line leaves out the hyperfine field of that order, which would split it.", "The remaining notes are on the crystal's structure and ground state.", "Its Eu has a moment of about 6 μB, which marks it as trivalent, or nearly so. The real trivalent ion has no moment in its ground state, since its orbital moment, which is left out here, cancels its spin. r²SCAN also puts its one empty majority-spin 4f level at or just above the Fermi level, which closes any real gap or makes it far too narrow.", "The magnetic order is undecided, since the lowest states are too close to rank with confidence.", "A distortion to a lower symmetry strains the crystal by up to 0.6% and shifts atoms by up to 0.01 Å, which is averaged out in the structure that is given."]}, "run_times": {"this_property": ["r²SCAN single point with electric field gradients (9 atoms, 360 k-points, spin-polarised): 80 s on 16 vCPUs (Intel Xeon).", "r²SCAN single point (9 atoms, 360 k-points, spin-polarised): 80 s on 16 vCPUs (Intel Xeon).", "Together these used 43 vCPU-minutes."]}}